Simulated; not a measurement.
{"formula": "BaSr2F6", "space_group": "I4/mmm", "property": "point defect", "of": {"defect": "F vacancy", "site": ["F", "4d", 0, 0.5, 0.25]}, "method": {"name": "HSE06 supercell at one k-point, with the atoms held where r²SCAN left them after a search in PBEsol, and corrected for its size", "program": "VASP 6.6.1, with our DFT code for the band gap and the permittivities, and pydefect 0.10.1 for the correction", "known_error": "Seven anion vacancies' levels were 0.5 eV from measured ones on average."}, "notes": ["Charges from +1 to −1 were calculated, in a supercell of 81 atoms whose images lie 12.5 Å apart. There, at one mean-value k-point, away from Γ, VASP relaxed seven defect structures with PBEsol, and then, with r²SCAN, the best at each charge that the defect held. A relaxation stops, often at its first step in the second functional, once it is predicted to gain under 4 meV more in the first or 8 meV in the second, and that gain is counted. One that runs out of steps may have up to 50 meV left. The size correction (after Kumagai and Oba) uses a static permittivity of 7.1. Of two sites it is on the one that is lowest at a charge of +1, by 0.00 eV in PBEsol. Its other charges were started only there, and on another site its levels may differ.", "The remaining notes are on the crystal's structure and ground state.", "The gap of a halide in r²SCAN is typically 25 to 35% too narrow, by our tests."], "caution": "Some of these results are doubtful; see the notes after them.", "structure": {"cell": {"a": 4.177, "c": 17.895}, "sites": [["Ba", "2a", 0, 0, 0], ["Sr", "4e", 0, 0, 0.3295], ["F", "4d", 0, 0.5, 0.25], ["F", "8g", 0, 0.5, 0.0904]], "relaxed_in": "r²SCAN", "starting_structure": "a calculated one from the Alexandria database"}, "values": {"host_band_gap_eV": 8.66, "stable_charges": [1, 0, -1], "further_charges_may_be_stable": true, "transition_levels": [{"charges": "+1/0", "above_valence_band_eV": 7.21, "below_conduction_band_eV": 1.46}, {"charges": "0/-1", "above_valence_band_eV": 8.42, "below_conduction_band_eV": 0.24}]}, "ground_state": {"method": "r²SCAN", "program": "our DFT code", "energy_above_hull_meV_per_atom": 14, "magnetic_order": "none"}, "notes_on_the_results": {"notes": ["VASP then ran HSE06 on three of the defect's structures and on the perfect cell, with the atoms held. Those are the states that were stable in r²SCAN or might become so, and the hybrid hasn't tested any other charge. The valence-band top is the perfect cell's highest level, moved by r²SCAN's step from its k-point to the true top, and the gap of 8.7 eV is HSE06's by our DFT code.", "As the Fermi level rises through the gap, the defect's charge seems to go from +1 to 0, then −1. (+1/0) lies 7.21 eV above the valence-band top and 1.46 eV below the conduction-band bottom. (0/−1) lies 8.42 eV above the valence-band top and 0.24 eV below the conduction-band bottom.", "Counting from the valence-band top, the study from r²SCAN's energies, in the same gap, has (+1/0) at 7.04 eV; (0/−1) at 8.38 eV.", "At a charge of +1, its 4 nearest Sr (at first 2.53 Å away) move about 0.15 Å outwards, and its 6 nearest F (at first 2.86 to 2.95 Å away) move about 0.2 Å inwards. At a charge of 0, with one unpaired electron and 73% of the atoms' spin on four Sr, its 4 nearest Sr (at first 2.53 Å away) move by under 0.05 Å on average, and its 6 nearest F (at first 2.86 to 2.95 Å away) move by under 0.05 Å on average. At a charge of −1, its 4 nearest Sr (at first 2.53 Å away) move by under 0.05 Å on average, and its 6 nearest F (at first 2.86 to 2.95 Å away) move about 0.1 Å outwards.", "The study in r²SCAN has these doubts, which the hybrid hasn't tested. A separate search, for the crystal's doping limits, found this defect lower, with a formation energy at the valence-band top of 8.81 eV at a charge of −1 and 17.41 eV at −2, though perhaps on another site. So a stable charge or a level may be missing or wrong here.", "In the study in r²SCAN, the last electron at a charge of −1 is bound hardly more deeply, if at all, than one that traps itself in the perfect crystal, which gains perhaps 0.64 eV with its self-interaction avoided. So it may belong or pass to the host, and that charge may not be stable. HSE06 often makes so wide a gap too narrow, by a few tenths of an eV or, in the widest, by over 2 eV, so levels may lie further from one edge or both than is given, and one just inside the true gap may be missed."]}, "run_times": {"this_property": ["Our DFT code, r²SCAN single point (9 atoms, 64 k-points): 6 s on 4 vCPUs (AMD EPYC).", "Our DFT code, HSE06 single point with band energies (9 atoms, 75 k-points, bands at 4 k-points): 39 s on 16 vCPUs (AMD EPYC).", "Our DFT code, r²SCAN single point with band energies (9 atoms, 147 k-points, bands at 4 k-points): 7 s on 4 vCPUs (AMD EPYC).", "Our DFT code, r²SCAN DFPT Γ-point phonons, permittivity and Born charges with their ground state (9 atoms, 64 k-points, further k-points of its own for the field's response): 15 s on 16 vCPUs (AMD EPYC).", "pydefect, finite-size charge corrections, 8 runs: 2 to 4 s each on 4 vCPUs, summing to 22 s.", "Its runs, timed or not, include those on the perfect crystal, and the semilocal search for the defect's structures."]}}